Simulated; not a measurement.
{"formula": "ZrZn11", "space_group": "I4_1/amd", "property": "optical response and colour of a metal", "method": {"name": "r²SCAN", "program": "dft", "known_error": "In our tests on 21 metals, its reflectance near 633 nm missed the measured one by 4 percentage points in the median, but by 19 to 28 in copper, TiN and AuAl₂, and in an earlier test by 38 in VN."}, "notes": ["The spectrum is that of independent particles, without local fields or spin–orbit coupling. The free electrons' damping isn't calculated, but taken as 0.1 eV. The transitions between bands are smeared by 0.1 eV, and their lifetimes, which would smooth peaks and dips, are left out.", "A reflectance is a flat surface's at normal incidence, and the colour is that of its mirror reflection in daylight. They and ε are means over polarisations. The film is free-standing and has that mean ε, and the sunlight is AM1.5G. The sphere is far smaller than the wavelength, and a value for a range is a mean over photon energy.", "The lowest plasmon is taken as the first energy at which ε₁ rises through zero with an ε₂ under 2, or under 5 if that zero is sharp. The strongest peak of energy loss can lie far higher. Over 8 eV ε₁ often grazes zero, so the plasmon can be many eV wide, and another zero could have counted. Its energy hasn't been tested against measurement."], "structure": {"origin_choice": 2, "cell": {"a": 10.289, "c": 6.653}, "sites": [["Zr", "4a", 0, 0.75, 0.125], ["Zn", "4b", 0, 0.25, 0.375], ["Zn", "8d", 0, 0, 0.5], ["Zn", "32i", 0.1205, 0.0464, 0.1739]], "relaxed_in": "r²SCAN", "starting_structure": "a calculated one from the Alexandria database"}, "values": {"unscreened_plasma_energy_of_free_electrons_eV": 3.59, "least_unscreened_plasma_energy_over_polarisations_eV": 3.39, "polarisation_of_plasmon_and_onset": "along c", "lowest_plasmon_eV": 13.02, "interband_onset_eV": null, "reflectance_percent": {"450 nm": 67, "550 nm": 63, "633 nm": 61, "650 nm": 60}, "permittivity_at_633_nm": {"ε1": 9.6, "ε2": 39}, "interband_ε2": {"0.5 eV": 83, "0.75 eV": 50, "1 eV": 34, "1.25 eV": 34, "1.5 eV": 34, "2 eV": 40, "3 eV": 27, "5 eV": 5.1}, "colour_CIELAB": {"L*": 83, "a*": 0, "b*": -3, "C*": 3}, "sunlight_absorbed_by_an_opaque_piece_percent": 37, "daylight_through_a_10_nm_film_percent": 10, "width_of_hyperbolic_range_eV": 0.0, "absorption_of_a_small_sphere_in_water_um2_per_um3": {"400 to 700 nm": 7.2, "700 to 1350 nm": 3.6}, "mean_interband_ε2_from_800_to_2500_nm": 43}, "ground_state": {"method": "r²SCAN", "program": "dft", "energy_above_hull_meV_per_atom": 45, "magnetic_order": "none"}, "notes_on_the_results": {"notes": ["The free electrons' plasma energy is 3.59 eV (3.4 across c and 4.0 along c). The plasmon is given for light polarised along c, where the crystal conducts best. That polarisation's ε₁ first rises through zero at 1.00 eV, but with an ε₂ of 32 that is too damped to count as a plasmon. The lowest zero that is sharp, or has little loss, is the plasmon at 13.02 eV.", "For light polarised along c, the ε₂ of the transitions between bands is already over 1 at 0.3 eV, the lowest energy that is looked at, so no onset is given. A clear window, in which it stays under 1 just above the plasmon, is looked for only where the plasmon lies under 5 eV.", "At 633 nm, depending on the polarisation, it reflects 59% across c and 64% along c, a contrast of 5 points.", "The absorption of a small sphere of it in water has no strong, clear peak between 0.5 and 5 eV, but rises to 43 μm² per μm³ by 5 eV. The sphere's plasmon needs ε₁ near −3.5 and a small ε₂.", "From 2.11 eV to 2.52 eV, ε₁ is negative for one polarisation and positive for another, and that is the widest of several such stretches. But to count as hyperbolic it has to be larger in size than ε₂ in both, and no such range is 0.05 eV wide. Within that stretch it comes nearest at 2.36 eV, where ε is 3.6 + 36i across c and −4.1 + 39i along c."]}, "run_times": {"this_property": ["r²SCAN single point with independent-particle optics (24 atoms, 180 k-points, 90-point k-mesh for the optics, 264 bands, k·p interpolation between the k-points): 5.8 min on 4 vCPUs (Intel Xeon)."]}}